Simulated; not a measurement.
{"formula": "RbTmP4O12", "space_group": "P2_1/c", "property": "point defect", "of": {"defect": "Cl on O's site", "site": ["O", "4e", 0.1634, 0.7146, 0.0997]}, "method": {"name": "r²SCAN supercell at one k-point, searched from several starting structures in PBEsol, corrected for its size, and set against HSE06's band edges", "program": "VASP 6.6.1, with our DFT code for the band edges and the permittivity, and pydefect 0.10.1 for the correction"}, "notes": ["Aligned by the mean electrostatic potential, HSE06's valence-band top lies 0.85 eV below r²SCAN's, and its conduction-band bottom 0.32 eV above r²SCAN's, whose gap is 6.42 eV with the supercell's settings. The 4f electrons of Tm are held in the core, so any band edge, level or trapping that they would bring is left out. Unless it is said below, a deep level stays put while those edges move, so its depth changes by that edge's shift.", "The competing phases have Tm only as trivalent, so a real phase with another valence could raise the defect's least cost.", "The remaining notes are on the crystal's structure and ground state.", "Tm is calculated as trivalent, with its 4f electrons held in the core, so their moment and levels are left out. Its PAW file is pslibrary's, regenerated with an added f projector that was set by agreement with VASP.", "Tm's empty 4f level may really lie below the conduction band, and narrow the gap.", "The gap in r²SCAN is usually too narrow, unless a real 4f level lies inside it."], "values": {"host_band_gap_eV": 7.58, "stable_charges": [1, -1], "transition_levels": [{"charges": "+1/-1", "above_valence_band_eV": 4.32, "below_conduction_band_eV": 3.26}], "formation_energy_with_fermi_level_at_valence_band_top_eV": {"+1": -2.17, "0": 2.41, "-1": 6.46}, "formation_energy_with_fermi_level_in_mid_gap_eV": 1.62, "growth_for_these_energies": {"favours_the_defect": "most", "chemical_potentials_from_elements_at_0_K_eV": {"Cl": -1.2, "O": -3.1}, "in_equilibrium_with": ["Cl₂ gas at 1000 K and 1 bar", "elemental P", "solid TmP₃O₉ (structure by analogy)", "solid Rb₃TmCl₆ from the Materials Project"]}, "capture_of_a_carrier": {"charge_before": -1, "captures": "hole", "zero_phonon_line_eV": 4.05, "relaxation_energy_eV": 1.69, "mean_phonon_energy_meV": 59, "huang_rhys_factor": null, "classical_barrier_to_nonradiative_capture_eV": 0.83, "emission_peak_if_radiative_eV": 2.37, "emission_width_at_300_K_eV": 0.82}}, "structure": {"cell": {"a": 10.199, "b": 8.793, "c": 12.685, "beta": 124.13}, "sites": [["Rb", "4e", 0.2331, 0.0629, 0.0428], ["Tm", "4e", 0.3158, 0.7278, 0.8176], ["P", "4e", 0.0248, 0.0241, 0.2802], ["P", "4e", 0.1985, 0.6128, 0.0247], ["P", "4e", 0.3272, 0.1708, 0.3685], ["P", "4e", 0.3906, 0.0919, 0.7424], ["O", "4e", 0.0364, 0.5508, 0.9011], ["O", "4e", 0.0737, 0.5868, 0.7191], ["O", "4e", 0.1349, 0.5933, 0.3016], ["O", "4e", 0.1555, 0.1571, 0.3455], ["O", "4e", 0.1634, 0.7146, 0.0997], ["O", "4e", 0.269, 0.0469, 0.5967], ["O", "4e", 0.2807, 0.2102, 0.756], ["O", "4e", 0.2973, 0.6727, 0.9818], ["O", "4e", 0.3719, 0.0256, 0.3367], ["O", "4e", 0.4249, 0.5427, 0.325], ["O", "4e", 0.4317, 0.2437, 0.4949], ["O", "4e", 0.4745, 0.6773, 0.7429]], "relaxed_in": "r²SCAN", "starting_structure": "a calculated one from the Materials Project"}, "ground_state": {"method": "r²SCAN", "program": "our DFT code", "energy_above_hull_meV_per_atom": 0, "magnetic_order_without_4f_moments": "none"}, "notes_on_the_results": {"notes": ["Charges from +1 to −1 were calculated, in a supercell of 72 atoms whose images lie 8.8 Å apart. There, at one mean-value k-point, away from Γ, VASP relaxed 13 defect structures with PBEsol, and then, with r²SCAN, the best at each charge that the defect held. A relaxation stops, often at its first step in the second functional, once it is predicted to gain under 4 meV more in the first or 8 meV in the second, and that gain is counted. One that runs out of steps may have up to 50 meV left. The size correction (after Kumagai and Oba) uses a static permittivity of 6.1 to 7.3 by axis. Of three sites it is on the one that is lowest at a charge of +1, by 0.38 and 1.57 eV in PBEsol. Its other charges were started only there, and on another site its levels may differ. Of the twelve sites that O has, only three were calculated.", "The level (+1/−1) takes more than one electron at once (negative U), and there the charge 0 lies 0.26 eV higher.", "At a charge of +1, it has 1 P at 1.98 Å, where O had 1 P at 1.49 Å, and lies 0.6 Å off the site. At a charge of −1, it has 1 P at 2.55 Å, 4 O at 2.86 to 3.10 Å and 2 Rb at 2.95 to 3.03 Å, where O had 1 P at 1.49 Å and 1 O at 2.54 Å, and lies 2.0 Å off the site.", "At a charge of −1 the defect can capture a hole from the valence-band top, which frees 4.05 eV. The atoms then move, by 6.6 amu^½ Å in mass-weighted distance, and give 1.69 eV to phonons, so the emission peaks at 2.37 eV. Of that relaxation, 0.42 eV is the correction for the cell's size, mostly for the ions' polarisation beyond it. The motion and its forces are only those within the cell. By the forces that set off that motion, the phonons' mean energy is 59 meV, and so the Huang–Rhys factor is 29. That makes the band 0.74 eV wide at half its height in the cold, and 0.82 eV at 300 K. The two states' parabolas cross 0.83 eV up, which is the classical barrier to capture without light. Any error in HSE06's gap passes into these energies. This capture is at the level (0/−1), 4.05 eV above the valence-band top and 3.53 eV below the conduction-band bottom. That isn't among the levels above, since the state at a charge of 0 misses being stable by 0.26 eV where it comes nearest. In that state, with one unpaired electron and 70% of the atoms' spin on one P and one Cl, it has 1 P at 2.29 Å, 1 O at 2.76 Å, 2 Rb at 3.08 to 3.12 Å and 1 Tm at 3.18 Å, where O had 1 P at 1.49 Å, 1 Tm at 2.34 Å and 1 O at 2.78 Å, and lies 1.2 Å off the site. Stiff modes rule the phonons' mean energy, and far softer ones the atoms' motion, so that Huang–Rhys factor can't be trusted. The hole is taken from its band's edge, though by this method it first traps itself in this crystal, by 1.06 eV, which would lower the zero-phonon line by as much. In our tests in GaN, this method's emission peaks were 0.15 to 0.9 eV too low.", "Cl₂ and O₂ are taken as no richer than at 1000 K and 1 bar, and all else is at 0 K. With the Fermi level less than 2.17 eV above the valence-band top, or less than 1.12 eV below the conduction-band bottom, its energy is below zero, so it would form until it had pushed the Fermi level back.", "At a charge of −1 it has moved so far that it is really an interstitial beside a vacancy. Only the nearest neighbours are listed, so longer bonds may be left out. HSE06 often makes so wide a gap too narrow, by a few tenths of an eV or, in the widest, by over 2 eV, so levels may lie further from one edge or both than is given, and one just inside the true gap may be missed. The edges' error also passes into the formation energies of charged states, and of those with a shallow or localised carrier."], "on_the_method": {"known_error": "Twenty donors' levels were 0.15 eV from measured ones on average, but the seven deeper than 0.1 eV were 0.4 off and the worst 1.4; formation energies were 0.5 eV off for Schottky and Frenkel pairs, nearly all in halides, and a like calculation of neutral oxygen vacancies was 0.8 eV off."}}, "run_times": {"this_property": ["Our DFT code, r²SCAN single point (72 atoms, 18 k-points): 15 s on 16 vCPUs (AMD EPYC).", "Our DFT code, HSE06 single point with band energies (72 atoms, 8 k-points, bands at 1 k-point): 6.5 min on 32 vCPUs (Intel Xeon).", "Our DFT code, r²SCAN single point with band energies (72 atoms, 24 k-points, bands at 4 k-points): 28 s on 16 vCPUs (Intel Xeon).", "Our DFT code, r²SCAN DFPT Γ-point phonons, permittivity and Born charges with their ground state (72 atoms, 18 k-points): 2.2 h on 16 vCPUs (AMD EPYC).", "pydefect, finite-size charge corrections, 13 runs: 2 to 4 s each on 4 vCPUs (Intel Xeon), summing to 40 s.", "Its runs, timed or not, include those on the perfect crystal, and any on an element, but not those behind its hull of competing phases."]}}